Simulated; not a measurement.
{"formula": "AgCrHfS4", "space_group": "Imma", "property": "magnetocrystalline anisotropy and orbital moments", "method": {"name": "r²SCAN with spin–orbit coupling, in the projected form, by second variation, without the spins' canting", "program": "dft", "known_error": "On insulators with first-row d³ or high-spin d⁵ ions in our tests, it missed the measured anisotropy by up to 0.35 meV per magnetic atom. On eight of those in the DFT code, second variation missed by up to 0.13 meV, which was half of that crystal's measured value, and gave the wrong sign for one with a tiny anisotropy. r²SCAN has no unique form for spins that can tilt. On 60 random magnets with small cells, in the DFT code but with older PAW data and coarser k-meshes, the spin–orbit part in its multicollinear form, which we trust less, differed from the projected form's by a median of 21%, and had the other sign for 6."}, "notes": ["The anisotropy is for 0 K, and includes the dipolar energy. We haven't tested the orbital moments against measurements.", "An element's sites are numbered as they come in the structure.", "The remaining notes are on the crystal's structure and ground state.", "r²SCAN can choose the wrong magnetic order, or give one to a crystal that really has none."], "caution": "Some of these results are doubtful; see the notes after them.", "structure": {"cell": {"a": 7.363, "b": 7.47, "c": 10.381}, "sites": [["Ag", "4e", 0, 0.25, 0.6371], ["Cr", "4c", 0.25, 0.25, 0.25], ["Hf", "4a", 0, 0, 0], ["S", "8h", 0, 0.0348, 0.2436], ["S", "8i", 0.2352, 0.25, 0.0132]], "relaxed_in": "r²SCAN", "starting_structure": "a calculated one from the Materials Project"}, "values": {"anisotropy_constant_MJ_per_m3": 0.033, "anisotropy_energy_meV_per_magnetic_atom": 0.029, "easy_axis": "a", "hard_axis": "c", "direction_is_clear_of_the_known_error": false, "orbital_moments_μB": {"spins along a": {"Cr": -0.02}, "spins along b": {"Cr": -0.021}}}, "ground_state": {"method": "r²SCAN", "program": "dft", "energy_above_hull_meV_per_atom": 3, "magnetic_order": "antiferromagnetic"}, "notes_on_the_results": {"notes": ["In the calculated order, spins are parallel out to 3.68 Å, and opposed in all of the Cr–Cr pairs at 6.39 Å and in none at 7.36 Å. The real crystal's pattern can be another.", "Spin–orbit coupling is added to the collinear state by second variation. In r²SCAN the spin moments within atomic spheres are Cr ±2.78, S1 ±0.04 μB. Without spin–orbit coupling, and on a rough k-mesh, the gap is about 1.1 eV.", "The easiest direction comes out as a. Spins along b cost 0.0294 meV per magnetic atom more, and along c, the hardest, 0.0538. The barrier between the first two is K = 0.0330 MJ/m³, to within about 0.0005 from the k-points and their smearing. K is less than semilocal functionals usually miss by in an insulator, so which direction is easier isn't settled.", "In meV per magnetic atom, the energy along b less that along a is made of +0.0009 from spin–orbit coupling in second variation and +0.0285 from the dipolar fields between the atoms (without a sample's shape). Half the change in each element's spin–orbit energy is Ag +0.0143, Cr −0.0044, Hf −0.0057, S −0.0029. That splits what two elements cause together equally between them, and would add up to the first part if second order were exact.", "Orbital moments are means over a site's atoms, projected on orthogonalised (Löwdin) atomic orbitals, in second variation, and positive where parallel to the atom's spin.", "The elements' parts nearly cancel, so second variation may be far off a self-consistent result.", "The dipolar part is summed over the spin density of the run without spin–orbit coupling. It leaves out each atom's field on itself, taking an atom to be all the points that lie nearest to it. With touching spheres as the atoms, it would be +0.0265 meV per magnetic atom, in place of +0.0285.", "In its projected form, r²SCAN sees the spin density only along the direction that is being tested, so a tilt of the spins away from that direction has no exchange field. Symmetry lets the spins cant when they lie along some of these directions. The projected form leaves out the energy of that canting, which can exceed the whole anisotropy, and reverse its sign. Second variation in the multicollinear form, which includes canting but can also give an ion a false anisotropy, above all one of spin ½, would make the whole energy along b less that along a +0.0248 meV per magnetic atom, in place of +0.0294.", "The finest k-mesh has 216 points, with a smearing of 0.05 eV. The directions are compared by their free energies at that smearing. The PAW data and the cutoff, of 528 eV, are the defaults of the DFT code.", "The remaining notes are on the crystal's structure and ground state.", "Learned potentials relaxed some other structures of this formula and put them higher, and DFT didn't calculate them, so one may still be lower.", "Without a U, the gap in r²SCAN of a compound with moments on an open d shell can be several times too narrow."]}, "run_times": {"this_property": ["r²SCAN single point (28 atoms, 3×3×3 k-mesh, spin-polarised): 17 s on 8 vCPUs (Intel Xeon).", "NumPy and SciPy, dipolar sum over the spin density: 18 s on 8 vCPUs (Intel Xeon).", "r²SCAN single point with force-theorem magnetic anisotropy, continued from the converged state, 2 runs (28 atoms, 3×3×3 k-mesh, 6×6×6 k-mesh for the non-self-consistent bands, spin-polarised): 2.9 to 3.5 min each on 8 vCPUs (Intel Xeon).", "Together these used 55 vCPU-minutes."]}}